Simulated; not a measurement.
{"step": "CH2CCHC(CH2)O* → CH2CCHCCH2* + O*", "face": "η₂-CuAl(001)", "about": "Part of a network of reactions for the thermal atomic layer deposition of CuAl on itself. The slab was cut from the crystal at rev-vdW-DF2's lattice (a = 12.064, b = 4.085, c = 6.914 Å), and is 11.3 Å thick, with its lowest 70% of atoms held and Al and Cu outermost. That cell is monoclinic, with β = 124.9°. In rev-vdW-DF2 it had the lowest surface energy of 43 endings of 6 low-index faces that aren't polar, each in its smallest cell, at chemical potentials midway between those of the film's equilibria with its two neighbouring solids. In rev-vdW-DF2's tests of this slab with Cl, CO and an adatom, a finer k-mesh than the energies' moved an energy of adsorption by up to 0.02 eV (1.6%), a wider cell (where the site was the same) by 0.01 eV (1.1%), and more held layers by 0.05 eV (3.6%), where the percentages are of those energies' mean size. The film is taken to be this form of the crystal, though it may grow in another, or be amorphous.", "method": "Plane-wave PAW DFT in our DFT code. rev-vdW-DF2 made the structures and vibrations, from starts that learned potentials proposed, and r²SCAN+rVV10, optB88-vdW and RPBE are single points on those structures. optB88-vdW is close kin to rev-vdW-DF2, so their agreement shows little, and RPBE has no dispersion, so it binds large fragments too weakly. A star marks what is adsorbed. Each fragment is alone in its cell on a clean face, where a film that grows is crowded and rough. Energies are electronic, with no zero-point energy unless they say so. The slab is Al60Cu55, with its lowest 80 atoms held, in a cell of 1.23 nm² by 30 Å, with a dipole correction. Its k-mesh is 2×2 shifted for structures and 3×3 shifted for energies, which are extrapolated from a Gaussian smearing of 0.2 eV. Each energy had a search for lower electronic states. rev-vdW-DF2's also tested for a magnet, and the other methods have spin only where it found one. Wavenumbers are with the slab held still, so by the reduced mass the stretch of a bond to one of its atoms is too low, by up to about half where that atom is much the lighter. Reactants and products are each at their lowest found, and apart, from runs that aren't among those timed here. Atoms count as bonded within 1.22 times the sum of their covalent radii plus 0.1 Å, and hollows of different stacking aren't told apart.", "search": "The learned potential PET-MAD began 18 scans and 40 guesses with the bonds half made, and refined the lowest, which it also tried at 24 other places. Another learned potential climbed from 32 copies of the lowest tops. DFT tried 3 of the lowest paths, and a lower one may exist. Moves between sites and conformers are taken to be faster than the step. One calculator jumped between all these structures, which is the likely cause of any warning on its trajectory's energy.", "known_errors": ["Against 15 barriers of small molecules on Ru, Rh, Ir and NiAl, derived from measurements (three are those of functionals that match molecular beams, one of them RPBE), the mean absolute error was 0.41 eV (46% of the mean size) in rev-vdW-DF2, 0.50 (55%) in r²SCAN+rVV10, 0.35 (39%) in optB88-vdW and 0.16 (18%) in RPBE. On average rev-vdW-DF2 put the 7 from the gas 0.56 eV (77%) too low, the 5 splittings on the surface 0.29 eV (31%) too low and the 3 recombinations 0.28 eV (22%) too high. In rev-vdW-DF2, 29 differences between them of over 0.2 eV (0.87 on average) were 58% off, and 86% had the right sign. So rev-vdW-DF2 missed our pass mark (0.2 eV and 25%, with differences under 50% off and 85% right in sign). RPBE met it. Trends between faces are barely tested. No measured case had a halogen, a precursor or a large ligand, or was on Mo or a silicide.", "A random 162 steps were searched again on PET-MAD alone, about three times as hard and from another seed. In rev-vdW-DF2 its top was over 0.1 eV lower (about 14% of a typical barrier) in 24, and that much higher in 11. Only 10 of the lower ones were converged saddles that lead to the products, and those were at most 0.5 eV lower.", "As a test of the program alone, VASP made r²SCAN+rVV10 single points on the same structures for 1099 steps of smaller fragments without spin. Its barriers differed from our DFT code's by a mean 0.004 eV (0.6% of their mean size), and by at most 0.03."], "outcome": "The top is a saddle that was converged on DFT's forces, with a negative curvature along its mode. DFT relaxations from its two sides gave the structures before and after it. Those could stop at 0.05 eV/Å, so either may be a shelf and no true minimum.", "top_above_the_reactants_eV": {"rev-vdW-DF2": 1.54, "r²SCAN+rVV10": 1.63, "optB88-vdW": 1.41, "RPBE": 1.68, "range": "0.27 eV, 17% of their mean size (0.22 eV without RPBE)"}, "reaction_energy_eV": {"rev-vdW-DF2": -0.2, "r²SCAN+rVV10": 0.15, "optB88-vdW": -0.45, "RPBE": -0.29, "range": "0.60 eV, 220% of their mean size (0.60 eV without RPBE)", "signs": "differ"}, "rates": {"about": "By transition-state theory, at kT/h over the highest in free energy of the top and the two sides, with no tunnelling, diffusion or count of equivalent paths. Where two fragments meet, a constant is per site, and is to be multiplied by both coverages. The adsorbate's atoms vibrate harmonically on a rigid slab, with imaginary modes and those under 50 cm⁻¹ raised to that, which understates the entropy of what is loosely bound.", "°C": [200, 300, 400], "forward": {"rev-vdW-DF2_zero_point_change_to_the_top_eV": -0.1, "rev-vdW-DF2_prefactor_over_the_top_at_300_°C_per_s": "8.0e+12", "log10_rate_constant_per_s": {"rev-vdW-DF2": [-2.6, 0.2, 2.1], "r²SCAN+rVV10": [-3.4, -0.5, 1.5], "optB88-vdW": [-1.2, 1.4, 3.1], "RPBE": [-4.0, -1.0, 1.1], "range": [2.8, 2.4, 2.0], "range_without_RPBE": [2.2, 1.9, 1.6]}}, "backward": {"rev-vdW-DF2_zero_point_change_to_the_top_eV": -0.01, "rev-vdW-DF2_prefactor_over_the_top_at_300_°C_per_s": "5.4e+12", "log10_rate_constant_per_s": {"rev-vdW-DF2": [-5.8, -2.5, -0.2], "r²SCAN+rVV10": [-2.9, -0.1, 1.8], "optB88-vdW": [-7.0, -3.5, -1.1], "RPBE": [-8.1, -4.5, -1.9], "range": [5.2, 4.4, 3.7], "range_without_RPBE": [4.1, 3.4, 2.9]}}}, "in_rev-vdW-DF2": {"apart": {"CH2CCHC(CH2)O*": "C to 1 Al (×2); C to 1 Al and 1 Cu; C to 1 Cu; O to 1 Al", "CH2CCHCCH2*": "C to 1 Al (×4)", "O*": "O to 2 Al"}, "along_the_path": {"before": {"eV_against_the_top_on_the_structures_mesh": -0.42, "parting_C7–O11_Å": 1.39, "bonded": "C to 1 Al (×4); O to 2 Al and 1 Cu"}, "top": {"eV_against_the_top_on_the_structures_mesh": 0.0, "parting_C7–O11_Å": 1.85, "bonded": "C to 1 Al (×3); C to 1 Al and 1 Cu; O to 2 Al and 1 Cu"}, "after": {"eV_against_the_top_on_the_structures_mesh": -0.74, "parting_C7–O11_Å": 2.7, "bonded": "C to 1 Al (×3); C to 1 Al and 1 Cu; O to 2 Al and 1 Cu"}}, "at_the_top": {"bonds_to_the_slab_Å": {"C1–Al(s)": [2.09], "C4–Al(s)": [1.97], "C7–Cu(s)": [2.04], "C7–Al(s)": [2.39], "C8–Al(s)": [2.06], "O11–Al(s)": [1.81, 1.85], "O11–Cu(s)": [2.11]}, "own_bonds_Å": {"C1–C4": 1.47, "C4–C5": 1.38, "C5–C7": 1.44, "C7–C8": 1.45}, "bader_charge_e": -3.23, "bader_charges_e": {"C1": -0.56, "C4": -0.64, "C5": -0.06, "C7": -0.13, "C8": -0.5, "O11": -1.42}, "work_function_eV": {"clean": 4.09, "with_it": 4.14}, "d_band_centre_of_the_bonded_atoms_when_clean_eV": -3.45, "largest_move_of_a_slab_atom_Å": 0.65, "wavenumbers_cm-1": "311i 126 174 197 214 241 291 349 387 444 457 513 557 605 615 698 780 839 922 941 1008 1034 1097 1183 1268 1376 1388 1412 2898 2937 2947 2961 3011", "structure_Å": "C1 0.00 0.00 2.19; H2 1.04 0.26 2.45; H3 -0.68 0.41 2.95; C4 -0.19 -1.42 1.87; C5 -1.17 -2.24 2.38; H6 -1.79 -1.92 3.24; C7 -1.68 -3.44 1.77; C8 -2.00 -4.78 2.23; H9 -3.07 -5.00 2.30; H10 -1.44 -5.14 3.11; O11 -0.36 -3.83 0.53; Al(s) -0.06 0.98 0.34; Al(s) 0.51 -2.27 0.24; Al(s) -1.45 -5.32 0.31; Cu(s) -2.45 -2.74 0.02; Cu(s) 1.33 -4.93 -0.09"}}, "run_times": ["a search for a fragment's poses with the learned potential PET-MAD (126 atoms): 1,059 s on 16 vCPUs (AMD EPYC).", "a search for a step's saddles with the learned potential PET-MAD (126 atoms): 2,185 s on 16 vCPUs (Intel Xeon).", "rev-vdW-DF2 search for a saddle and its ends in our DFT code, with the learned potential PET-MAD choosing the steps, 2 runs (126 atoms): 417 to 1,015 s each on 16 vCPUs (AMD EPYC).", "rev-vdW-DF2 relaxation of a slab in our DFT code (115 atoms): 109 s on 16 vCPUs (Intel Xeon).", "rev-vdW-DF2 single point on a slab in our DFT code, with a search for lower electronic states, 3 runs (115 to 126 atoms): 36 to 587 s each on 16 vCPUs (AMD EPYC, Intel Xeon).", "r²SCAN+rVV10 single point on a slab in our DFT code, with a search for lower electronic states, 2 runs (115 to 126 atoms): 228 to 272 s each on 16 vCPUs (AMD EPYC).", "optB88-vdW single point on a slab in our DFT code, with a search for lower electronic states, 2 runs (115 to 126 atoms): 135 to 166 s each on 16 vCPUs (AMD EPYC, Intel Xeon).", "RPBE single point on a slab in our DFT code, with a search for lower electronic states, 2 runs (115 to 126 atoms): 85 to 111 s each on 16 vCPUs (AMD EPYC, Intel Xeon).", "searches for saddles and their ends with a learned potential, and not DFT (126 atoms): 19 s on one shared H100.", "rev-vdW-DF2 force constants of an adsorbate by finite differences in our DFT code, 2 runs (126 atoms): 1,178 to 1,331 s each on 16 vCPUs (AMD EPYC, Intel Xeon)."]}